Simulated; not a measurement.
{"formula": "Pd2GeO6", "space_group": "C2/m", "property": "Seebeck coefficient against doping and temperature", "of": {"carriers": "electrons"}, "method": {"name": "Boltzmann equation at a constant relaxation time, on HSE06's bands with spin–orbit coupling, as our own script fitted them to its levels and r²SCAN's", "program": "The DFT code and BoltzTraP2 26.3.1", "known_error": "In our only tests with gaps over 1 eV in r²SCAN, on three oxides and TiCoSb, whose gaps reach 2.2 eV, it fell short of all 14 measured coefficients, typically by a third."}, "notes": ["BoltzTraP2 interpolated the bands from 302 k-points that symmetry leaves distinct, and misses further points near the edges by about 1 meV.", "Each mass is that of one parabolic band with as many electrons and the same conductivity or Seebeck coefficient.", "The values without an axis are for grains of all orientations side by side. In so low a symmetry the axes are the conductivity's principal ones, which are found anew at each doping and temperature.", "While one sign of carrier conducts, the coefficient depends on how the relaxation time changes with energy, and not on its length. The second set of values has scattering in proportion to the density of states, which in doped crystals missed measurements by more, nearly always falling short, and sometimes had the wrong sign.", "Doping only moves the Fermi level in the static crystal's bands, which is crude at 10²¹ per cm³. Phonon drag and polarons are left out, and whether the crystal can be so doped or so heated isn't calculated.", "The remaining notes are on the crystal's structure and ground state.", "In our tests on compounds of Rh, Ir, Pd, Pt or Au with oxygen or a halogen, the gap in r²SCAN+rVV10 was typically 30 to 50% narrower than HSE06's, which may itself be too wide."], "values": {"net_doping_per_cm3": [1e+18, 1e+19, 1e+20, 1e+21], "seebeck_coefficient_microvolt_per_K": {"300 K": [-502, -307, -132, -63], "600 K": [-615, -418, -233, -115], "900 K": [-700, -502, -311, -160]}, "seebeck_coefficient_with_scattering_by_density_of_states_microvolt_per_K": {"300 K": [-447, -254, -87, -9], "600 K": [-536, -339, -151, -22], "900 K": [-596, -399, -206, -50]}, "seebeck_coefficient_by_axis_microvolt_per_K": {"best conducting": {"300 K": [-503, -307, -132, -59], "600 K": [-612, -415, -230, -112], "900 K": [-696, -498, -307, -156]}, "second": {"300 K": [-504, -308, -134, -69], "600 K": [-622, -425, -241, -123], "900 K": [-710, -513, -322, -168]}, "third": {"300 K": [-500, -304, -129, -62], "600 K": [-610, -412, -228, -112], "900 K": [-693, -496, -305, -154]}}, "conductivity_over_relaxation_time_1e18_per_ohm_m_s": {"300 K": [0.027, 0.27, 2.6, 21], "600 K": [0.025, 0.24, 2.4, 20], "900 K": [0.021, 0.21, 2.1, 18]}, "conductivity_over_relaxation_time_by_axis_1e18_per_ohm_m_s": {"best conducting": {"300 K": [0.041, 0.41, 3.9, 31], "600 K": [0.037, 0.37, 3.6, 29], "900 K": [0.032, 0.32, 3.1, 26]}, "second": {"300 K": [0.023, 0.23, 2.2, 20], "600 K": [0.022, 0.22, 2.1, 19], "900 K": [0.02, 0.2, 1.9, 17]}, "third": {"300 K": [0.017, 0.17, 1.6, 12], "600 K": [0.015, 0.15, 1.4, 11], "900 K": [0.013, 0.12, 1.2, 10]}}, "fermi_level_above_the_conduction_band_bottom_eV": {"300 K": [-0.09, -0.02, 0.06, 0.25], "600 K": [-0.23, -0.11, 0.02, 0.23], "900 K": [-0.41, -0.23, -0.05, 0.18]}, "conductivity_mass_in_electron_masses": {"300 K": [1.0, 1.0, 1.1, 1.3], "600 K": [1.1, 1.2, 1.2, 1.4], "900 K": [1.3, 1.3, 1.4, 1.6]}, "seebeck_mass_in_electron_masses": {"300 K": [1.1, 1.1, 1.1, 2.1], "600 K": [1.3, 1.3, 1.4, 2.1], "900 K": [1.6, 1.7, 1.7, 2.2]}, "highest_power_factor_over_relaxation_time_1e10_W_per_m_K2_s": {"300 K": 8.4, "600 K": 26, "900 K": 45}, "doping_at_that_power_factor_per_cm3": {"300 K": 1e+21, "600 K": 1e+21, "900 K": 1e+21}, "seebeck_coefficient_at_that_power_factor_microvolt_per_K": {"300 K": -63, "600 K": -115, "900 K": -160}, "with_a_coefficient_of_at_least_100_microvolt_per_K": {"highest_power_factor_over_relaxation_time_1e10_W_per_m_K2_s": {"300 K": 4.5}, "doping_at_that_power_factor_per_cm3": {"300 K": 1e+20}, "seebeck_coefficient_at_that_power_factor_microvolt_per_K": {"300 K": -128}}, "gap_of_these_bands_eV": 2.85}, "structure": {"cell": {"a": 12.231, "b": 2.971, "c": 5.565, "beta": 96.67}, "sites": [["Pd", "4i", 0.3362, 0, 0.6696], ["Ge", "2a", 0, 0, 0], ["O", "4i", 0.1545, 0, 0.0885], ["O", "4i", 0.1725, 0, 0.5713], ["O", "4i", 0.4984, 0, 0.7743]], "relaxed_in": "r²SCAN+rVV10", "starting_structure": "a calculated one from the Alexandria database"}, "ground_state": {"method": "r²SCAN+rVV10", "program": "dft", "energy_above_hull_meV_per_atom": 76, "magnetic_order": "none"}, "notes_on_the_results": {"notes": ["The bands are r²SCAN's, corrected by a fit to HSE06's own levels at 61 k-points. Near the edges the fit misses a point that is left out of it by about 7 meV, on average.", "The bands have a gap of 2.85 eV, against a gap of 1.54 eV in r²SCAN with spin–orbit coupling.", "Within 0.3 eV of their bottom, the conduction bands have minima at Γ (one valley) and at a point near k = (0, 0.29, 0.5) (2 valleys, 0.19 eV higher). Here k is in the reciprocal axes of the conventional cell. Valleys with a barrier of under 15 meV between them count as one.", "The highest power factor is sought among the dopings of 10¹⁷ to 10²¹ per cm³ that give the coefficient the carriers' own sign, and leave the Fermi level within 0.5 eV of the gap. At 300, 600 and 900 K it is still rising at one of those limits. At 300 K its coefficient is under 100 μV/K in size, so the carriers' own conduction of heat would leave a poor thermoelectric."]}, "run_times": {"this_property": ["r²SCAN single point, 2 runs (9 atoms): 6 s (96 k-points) and 18 s (450 k-points) on 4 vCPUs (AMD EPYC).", "r²SCAN single point with band energies, 3 runs (9 atoms, 96 k-points): from 8 s (bands at 15 k-points) to 14 s (bands at 183 k-points) on 4 vCPUs (AMD EPYC), summing to 35 s.", "r²SCAN+SOC single point with band energies, 5 runs (9 atoms, 96 k-points): from 8 s (bands at 64 k-points) to 25 s (bands at 128 k-points) on 16 vCPUs, summing to 63 s.", "Gaussian-process model of a hybrid's correction to the bands, 3 runs: 1 to 2 s each on 4 vCPUs (AMD EPYC), summing to 5 s.", "HSE06+SOC single point with band energies, 2 runs (9 atoms, 36 k-points, light settings): 29 s (bands at 20 k-points) and 72 s (bands at 28 k-points) on 16 vCPUs (Intel Xeon).", "BoltzTraP2, band interpolation and Boltzmann transport (9 atoms, 10 bands, 302 irreducible k-points): 5 s on 4 vCPUs (AMD EPYC).", "BoltzTraP2, band interpolation and search for valleys (9 atoms, 10 bands, 302 irreducible k-points): 4 s on 4 vCPUs (AMD EPYC).", "Together these used 49 vCPU-minutes."]}}